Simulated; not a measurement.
{"formula": "Sc4Pd5Cu", "space_group": "P4/mmm", "property": "relaxed structure and formation energy", "method": {"name": "r²SCAN", "program": "dft", "known_error": "On alloys and other crystals with few anions or none in our tests, it missed measured formation enthalpies by 0.05 eV per atom and volumes by 1.5% on average. Its competing phases and elements may have used any of our builds. Put on one zero, their energies agreed within 0.13 meV per atom in nine of ten, but about one magnetic run in fifty ended in another state."}, "notes": ["A learned potential took the relaxation's first steps, and DFT finished it. No distortion of lower symmetry was looked for, except any that an order of spins or orbitals brings, so the crystal may be unstable against one.", "The hull is built from a list of measured and predicted phases of these elements, in the same method. Most of those were relaxed by a learned potential and then loosely by DFT, which in a few left the potential's cell as it was.", "In our tests the cohesive energies of 22 transition metals missed by 0.4 eV per atom on average, and a compound carries its elements' errors in proportion.", "The states at the Fermi level are averaged over about 0.1 eV.", "A label such as Sc1 counts that element's sites, in the structure's order.", "The formation energy is relative to hcp Sc (ferromagnetic in r²SCAN, unlike the real metal; the moments lower that metal by about 40 meV per Sc atom), fcc Pd (ferromagnetic in r²SCAN, unlike the real metal; the moments lower that metal by about 10 meV per Pd atom) and fcc Cu.", "Our list of phases has no other structure of this formula, so none was compared."], "structure": {"cell": {"a": 3.295, "c": 15.532}, "sites": [["Sc", "2g", 0, 0, 0.1064], ["Sc", "2g", 0, 0, 0.3186], ["Pd", "1c", 0.5, 0.5, 0], ["Pd", "2h", 0.5, 0.5, 0.2112], ["Pd", "2h", 0.5, 0.5, 0.4123], ["Cu", "1b", 0, 0, 0.5]], "relaxed_in": "r²SCAN", "before_relaxation": {"source": "a calculated one from the Alexandria database", "space_group": "P4/mmm", "cell": {"a": 3.289, "c": 15.956}, "sites": [["Sc", "2g", 0, 0, 0.1066], ["Sc", "2g", 0, 0, 0.3191], ["Pd", "1c", 0.5, 0.5, 0], ["Pd", "2h", 0.5, 0.5, 0.2126], ["Pd", "2h", 0.5, 0.5, 0.4123], ["Cu", "1b", 0, 0, 0.5]]}}, "values": {"formation_energy_eV_per_atom": -0.795, "energy_above_hull_meV_per_atom": 37, "cohesive_energy_eV_per_atom": 4.85, "band_gap_eV": 0.0, "states_at_fermi_level_per_eV_per_atom": 0.56, "unenhanced_sommerfeld_coefficient_mJ_per_K2_per_mol_of_atoms": 1.32, "density_g_per_cm3": 7.64, "volume_Å3_per_atom": 16.86, "magnetic_order": "none", "dimensions_of_bonding": 3, "is_polar": false, "nearest_neighbours_Å": {"Pd–Cu": 2.7, "Sc–Pd": 2.75}, "neighbours": {"Sc1": "8 Pd (4 at 2.84 and 4 at 2.86 Å) and 6 Sc (4 at 3.29 and 2 at 3.30 Å)", "Sc2": "8 Pd (4 at 2.75 and 4 at 2.87 Å), 1 Cu at 2.82 Å and 5 Sc (4 at 3.29 and 1 at 3.30 Å)", "Pd1": "8 Sc at 2.86 Å and 6 Pd (2 at 3.28 and 4 at 3.29 Å)", "Pd2": "8 Sc (4 at 2.84 and 4 at 2.87 Å) and 6 Pd (1 at 3.12, 1 at 3.28 and 4 at 3.29 Å)", "Pd3": "4 Cu at 2.70 Å, 2 Pd at 2.73 and 3.12 Å and 4 Sc at 2.75 Å", "Cu": "8 Pd at 2.70 Å and 2 Sc at 2.82 Å"}, "shortest_distances_of_other_pairs_Å": {"Cu–Cu": 3.29}, "lowest_mixture_of_other_formulas": [{"formula": "ScPd", "space_group": "Pm-3m", "share_of_atoms": 0.633, "formation_energy_eV_per_atom": -0.908, "structure_is_from": "the Materials Project"}, {"formula": "Sc2Pd5Cu", "space_group": "Pbam", "share_of_atoms": 0.267, "formation_energy_eV_per_atom": -0.832, "structure_is_by_analogy": true}, {"formula": "ScPdCu4", "space_group": "F-43m", "share_of_atoms": 0.1, "formation_energy_eV_per_atom": -0.35, "structure_is_from": "OQMD"}], "energy_above_that_mixture_meV_per_atom": 37}, "notes_on_the_results": {"notes": ["No lower state came from starting with parallel or opposed spins."]}, "run_times": {"relaxation_and_ground_state": ["The learned potential PET-MAD, first guess at the structure, which DFT may not use (10 atoms): 11 s on 4 vCPUs (AMD EPYC).", "r²SCAN single point, 9 runs (10 atoms): from 11 s (256 k-points, light settings) to 30 s (256 k-points, spin-polarised, light settings) on 4 vCPUs (AMD EPYC), summing to 3.0 min.", "r²SCAN single point, 2 runs (20 atoms, 128 k-points, spin-polarised, light settings): 10 to 13 s each on 16 vCPUs (AMD EPYC).", "r²SCAN relaxation (10 atoms, 256 k-points, 5 steps): 11 s on 16 vCPUs (AMD EPYC).", "r²SCAN single point with band energies (10 atoms, 288 k-points, bands at 141 k-points): 12 s on 16 vCPUs (AMD EPYC).", "Together these used 25 vCPU-minutes."]}}